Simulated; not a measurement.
{"conductor": "W (bcc)", "grain_boundary": "asymmetric 52.2° boundary (5 -11 3)/(-5 -9 7) (Σ31)", "series": ["Asymmetric high-angle grain boundaries in W (bcc)", "The asymmetric 52.2° boundary (5 -11 3)/(-5 -9 7) (Σ31) in cubic conductors"], "method_of_the_energies": "Plane-wave PAW DFT in our DFT code, at 0 K, without vibrations or spin–orbit coupling. The periodic cell has 244 atoms, and two boundaries about 16 Å apart, which an inversion makes alike. r²SCAN relaxed its atoms (to 0.015 eV/Å, on a coarser mesh, and without the program's test for saddles) and its third vector. The energies are single points on a mesh of 16 k-points in the whole zone, in a single layer along the normal, with a Gaussian smearing of 0.15 eV extrapolated to none, and with the search for lower electronic states on. Those in PBEsol and RPBE are on r²SCAN's structures, scaled evenly to each method's own bulk volume. The plane waves fade out smoothly around 450 eV in r²SCAN, 450 eV in PBEsol and 450 eV in RPBE. The boundary's energy is the excess over the perfect crystal, on the same k-points in the plane, so that much of their error cancels.", "method_of_the_resistance": "Landauer transmission at zero bias between two semi-infinite perfect crystals, from plane-wave PAW DFT in our DFT code, in r²SCAN, PBEsol, LAK (the meta-GGA of Lebeda, Aschebrock and Kümmel) and PBEsol+SOC (with spin–orbit coupling), all on one structure. The junction's potential comes from a slab of 358 atoms, with about 15 Å or more of each crystal, k-points that span 38 Å or more, a Gaussian smearing of 0.1 eV and no search for lower electronic states. Each crystal's potential comes from a bulk run of its own. The plane waves fade out smoothly around 330 eV in r²SCAN, 330 eV in PBEsol, 570 eV in LAK and 330 eV in PBEsol+SOC. The conductance per area, G, is averaged over the electrons' energies at 300 K, with the atoms at rest, and is summed over 38 inequivalent k-points in r²SCAN, on a fixed mesh of 12×6. With G₁ and G₂ the perfect crystals' ballistic conductances, the specific resistance is 1/G − (1/G₁ + 1/G₂)/2, a formula that takes the arriving electrons' directions to be randomised. 1 fΩ m² is 10⁻¹⁵ Ω m². The junction is one boundary of the periodic cell, cut midway to the next on each side, and not relaxed again. The program's second, refined self-consistent run was left out.", "structure_found_by": "Learned potentials only proposed the structures. 2 independent searches, and one more from their best, made 1,796 trials on the learned NEP89 and PET-MAD-XS, many with annealing, that varied the grains' slide and the boundary's number of atoms. The learned PET-MAD ranked the best. r²SCAN relaxed 5 candidates, and this is the lowest that ended soundly, as the relaxation's mesh ranked them. No larger repeat was tried, and the search kept the boundary to a layer about 10 Å thick.", "tests": "These tests began from our usual meshes, which have a single layer of k-points along the normal. We tested one randomly drawn high-angle boundary in each of nine conductors, in r²SCAN. Grains about 1.7 times as thick changed the energy by at most 3%. Outside MoSi2, they changed the resistance by 4% in Cu and by under 2% in the rest. In six, 18 Å of each crystal in place of 11, and a finer sum over k-points, each changed the resistance by under 1%. MoSi2's changed by 7% with a longer slab and by 2% with a finer sum. Searches twice as long, from other seeds, changed the energy by at most 1.9% for eight boundaries in elemental metals and eight in compounds, but two of their resistances by 5 and 9%. For one boundary each in CoAl, RhAl, IrAl, NiSi and NiSi2, 22 Å of each crystal in place of 15 changed the resistance by at most 0.4%, though a crystal's potential had strayed by up to 0.5 eV. On 15 ordered grain boundaries in 11 conductors, 25 Å of each crystal in the slab changed the resistance by at most 0.5%. As a second code, SIESTA with TBtrans repeated 21 of our smaller general boundaries and faults in PBEsol, on the same structures and by the same formula. Of those, 9 had guests, and all were drawn at random. Our DFT code's whole resistance differed from SIESTA's by a median 0.9%, and by at most 19%.", "lab_check": "This method missed its lab check. As a share of what measured polycrystals show for each boundary crossed, which is itself uncertain by up to twofold, the median resistance of three to five clean general boundaries was about 110% in Al, 30% in Cu and 30% in Ni. Against less certain measurements it was about 110% in Ag, 50% in Au and 90% in Mo. In Zn the search gave too few boundaries to compare. Earlier studies by this method missed too, as real boundaries in bulk metals resisted more than the calculated ones. These energies haven't been compared with measurements.", "geometry": {"chosen": "At random, from the boundaries with unlike planes on the two sides that fit a small periodic cell, are turned by over 15° and lie over 10° from a symmetric one, leaving out those near Σ3 to Σ11. It stands for a general boundary, but isn't a draw from a real film's.", "lower grain": {"plane": "(5 -11 3)", "along_x": "[-1 -1 -2]"}, "upper grain": {"plane": "(-5 -9 7)", "along_x": "[-1 -1 -2]"}, "disorientation_deg": 52.2, "that_smallest_equivalent_rotation's_axis_from_the_boundary's_normal_deg": 90, "sigma": 31, "largest_strain_of_either_grain_in_the_plane_percent": 0.0, "r²SCAN_lattice_constants_A": [3.169, 3.169, 3.169]}, "energy_J_m2": {"r²SCAN": 2.67, "PBEsol": 2.54, "RPBE": 2.38}, "resistance": {"r²SCAN": {"specific_resistance_fOhm_m2": 1.46, "conductance_per_fOhm_m2": 0.3776, "perfect_crystal's_ballistic_conductance_per_fOhm_m2": {"lower grain": 0.852, "upper grain": 0.838}, "percent_of_channels_reflected": {"lower grain": 55.7, "upper grain": 54.9}, "percent_that_must_reflect_for_want_of_a_channel_at_the_same_wavevector_of_this_cell": {"lower grain": 4.0, "upper grain": 2.0}, "change_in_the_resistance_on_every_other_k_point_percent": -0.1}, "PBEsol": {"specific_resistance_fOhm_m2": 1.34, "conductance_per_fOhm_m2": 0.4135, "perfect_crystal's_ballistic_conductance_per_fOhm_m2": {"lower grain": 0.93, "upper grain": 0.918}, "percent_of_channels_reflected": {"lower grain": 55.5, "upper grain": 54.9}, "percent_that_must_reflect_for_want_of_a_channel_at_the_same_wavevector_of_this_cell": {"lower grain": 4.0, "upper grain": 3.0}, "change_in_the_resistance_on_every_other_k_point_percent": -0.5}, "LAK": {"specific_resistance_fOhm_m2": 1.74, "conductance_per_fOhm_m2": 0.3239, "perfect_crystal's_ballistic_conductance_per_fOhm_m2": {"lower grain": 0.746, "upper grain": 0.735}, "percent_of_channels_reflected": {"lower grain": 56.6, "upper grain": 55.9}, "percent_that_must_reflect_for_want_of_a_channel_at_the_same_wavevector_of_this_cell": {"lower grain": 4.0, "upper grain": 3.0}, "change_in_the_resistance_on_every_other_k_point_percent": 0.9}, "PBEsol+SOC": {"specific_resistance_fOhm_m2": 1.57, "conductance_per_fOhm_m2": 0.3509, "perfect_crystal's_ballistic_conductance_per_fOhm_m2": {"lower grain": 0.789, "upper grain": 0.78}, "percent_of_channels_reflected": {"lower grain": 55.5, "upper grain": 55.0}, "percent_that_must_reflect_for_want_of_a_channel_at_the_same_wavevector_of_this_cell": {"lower grain": 5.0, "upper grain": 4.0}, "change_in_the_resistance_on_every_other_k_point_percent": -1.5}}, "its_range_across_methods_as_percent_of_their_mean": 26.2, "resistivity_that_one_such_boundary_across_a_line_every_10_nm_would_add_uOhm_cm": {"r²SCAN": 14.6, "PBEsol": 13.4, "LAK": 17.4, "PBEsol+SOC": 15.7}, "resistance_over_that_of_a_wall_that_scatters_every_electron_at_random": {"r²SCAN": 1.2, "PBEsol": 1.2, "LAK": 1.3, "PBEsol+SOC": 1.2}, "copper_by_the_same_methods": {"of": "the same boundary", "specific_resistance_fOhm_m2": {"r²SCAN": 0.193, "PBEsol": 0.193, "LAK": 0.199}, "this_one's_over_that": {"r²SCAN": 7.6, "PBEsol": 6.9, "LAK": 8.7}}, "another_form_of_this_boundary": {"about": "In r²SCAN, the next form, as the relaxation's mesh ranked them.", "energy_J_m2": 2.7, "specific_resistance_fOhm_m2": 1.5}, "the_boundary": {"about": "In r²SCAN, against the perfect crystal with as many atoms. An atom is disturbed if its dozen or so nearest neighbours lie, as a root mean square, over 0.27 Å from their places on either side.", "repeat's_area_A2": 125.0, "excess_volume_A3_per_A2": 0.26, "disturbed_atoms_per_nm2": 32.8, "thickness_of_their_layer_A": 6.6, "change_in_pairs_within_3.83_A_per_nm2": {"W–W": -8.8}, "shortest_distances_A": {"W–W": {"here": 2.5, "in_the_bulk": 2.74}}, "roomiest_hole's_distance_to_its_atoms_A": {"here": 2.26, "in_the_bulk": 1.77}}, "structure": {"repeat_in_the_plane_A": [[7.7624, 0.0, 0.0], [1.2937, 16.1069, 0.0]], "lower_crystal": {"fills_the_heights_below_A": 0.0, "vectors_A": [[-7.7624, 0.0, 0.0], [-1.2937, -16.1069, 0.0], [-1.2937, 5.0919, 0.1273]], "atoms_A": [["W", 7.762, 10.599, 0.064]]}, "atoms_between_A": [["W", 7.776, 10.608, -0.01], ["W", 6.471, 15.693, 0.177], ["W", 2.603, 9.779, 0.386], ["W", 3.874, 4.67, 0.407], ["W", 1.293, 14.867, 0.535], ["W", 6.459, 3.836, 0.788], ["W", 5.178, 8.938, 0.8], ["W", 3.881, 14.033, 0.895], ["W", 1.277, 3.004, 1.165], ["W", 7.761, 8.102, 1.195], ["W", 6.477, 13.203, 1.256], ["W", 3.867, 2.178, 1.527], ["W", 2.6, 7.27, 1.595], ["W", 1.308, 12.38, 1.624], ["W", 6.454, 1.356, 1.909], ["W", 3.89, 11.549, 1.998], ["W", 5.182, 6.437, 2.05], ["W", 1.266, 0.515, 2.261], ["W", 6.495, 10.705, 2.378], ["W", 7.733, 5.585, 2.429], ["W", 5.154, 15.79, 2.595], ["W", 1.345, 9.887, 2.763], ["W", 2.575, 4.764, 2.809], ["W", 7.747, 14.961, 2.951], ["W", 3.921, 9.067, 3.204], ["W", 5.172, 3.957, 3.241], ["W", 2.563, 14.138, 3.315], ["W", 7.722, 3.098, 3.625], ["W", 6.483, 8.21, 3.637], ["W", 5.172, 13.281, 3.653], ["W", 1.299, 7.385, 3.894], ["W", 2.537, 2.246, 3.948], ["W", 7.82, 12.461, 4.001], ["W", 5.124, 1.416, 4.309], ["W", 2.628, 11.675, 4.431], ["W", 3.889, 6.621, 4.455], ["W", 5.184, 10.866, 4.74], ["W", 7.692, 0.595, 4.748], ["W", 3.762, 15.818, 5.021], ["W", 7.9, 9.941, 5.097], ["W", 6.476, 5.812, 5.144], ["W", 1.232, 4.777, 5.22], ["W", 6.421, 14.952, 5.298], ["W", 3.977, 4.037, 5.55], ["W", 2.787, 9.286, 5.659], ["W", 1.247, 14.194, 5.782], ["W", 3.885, 13.398, 6.096], ["W", 6.413, 3.132, 6.159], ["W", 5.524, 8.805, 6.261], ["W", 6.773, 12.148, 6.407], ["W", 1.386, 7.118, 6.444], ["W", 1.152, 2.361, 6.546], ["W", 3.608, 1.302, 6.628], ["W", 1.71, 11.658, 7.044], ["W", 4.087, 6.746, 7.05], ["W", 6.172, 0.484, 7.144], ["W", 2.646, 4.496, 7.622], ["W", 8.139, 9.372, 7.633], ["W", 5.819, 14.163, 7.73], ["W", 2.217, 16.027, 7.745], ["W", 4.348, 11.357, 7.753], ["W", 6.859, 7.027, 7.915], ["W", 5.666, 4.734, 8.171], ["W", 3.041, 9.087, 8.37], ["W", 8.404, 13.796, 8.443], ["W", 4.579, 2.418, 8.656], ["W", 6.949, 11.398, 8.918], ["W", 1.731, 6.811, 8.959], ["W", 4.601, 16.068, 8.994], ["W", 0.474, 4.44, 9.041], ["W", 3.203, 13.547, 9.225], ["W", 5.619, 8.97, 9.251], ["W", 7.14, 2.062, 9.31], ["W", 1.838, 11.18, 9.721], ["W", 4.368, 6.592, 9.73], ["W", 7.168, 15.82, 9.837], ["W", 3.165, 4.254, 10.152], ["W", 8.246, 8.812, 10.216], ["W", 1.895, 1.873, 10.24], ["W", 5.746, 13.382, 10.256], ["W", 6.967, 6.409, 10.582], ["W", 4.404, 10.968, 10.605], ["W", 1.95, 15.586, 10.662], ["W", 5.775, 4.028, 10.918], ["W", 3.101, 8.606, 11.077], ["W", 8.351, 13.186, 11.096], ["W", 4.509, 1.658, 11.262], ["W", 1.812, 6.204, 11.5], ["W", 7.005, 10.785, 11.543], ["W", 4.487, 15.372, 11.6], ["W", 0.561, 3.801, 11.76], ["W", 5.696, 8.392, 11.948], ["W", 3.162, 12.97, 11.97], ["W", 7.084, 1.44, 12.106], ["W", 4.432, 6.011, 12.365], ["W", 1.839, 10.589, 12.418], ["W", 7.074, 15.156, 12.492], ["W", 3.161, 3.606, 12.702], ["W", 8.293, 8.193, 12.856], ["W", 5.744, 12.767, 12.9], ["W", 1.888, 1.232, 12.995], ["W", 7.018, 5.789, 13.227], ["W", 4.431, 10.379, 13.31], ["W", 1.89, 14.951, 13.368], ["W", 5.757, 3.405, 13.572], ["W", 3.13, 7.983, 13.732], ["W", 8.34, 12.56, 13.787], ["W", 4.472, 1.018, 13.907], ["W", 1.845, 5.582, 14.124], ["W", 7.02, 10.165, 14.213], ["W", 4.464, 14.74, 14.28], ["W", 0.577, 3.196, 14.45], ["W", 5.724, 7.775, 14.624], ["W", 3.161, 12.349, 14.678], ["W", 7.061, 0.81, 14.79], ["W", 4.435, 5.378, 15.002], ["W", 1.853, 9.957, 15.103], ["W", 7.058, 14.53, 15.171], ["W", 3.154, 2.989, 15.353], ["W", 8.313, 7.563, 15.518], ["W", 5.751, 12.137, 15.582], ["W", 1.876, 0.602, 15.687]], "upper_crystal": {"fills_the_heights_above_A": 15.789, "vectors_A": [[7.7624, 0.0, 0.0], [1.2937, 16.1069, 0.0], [-2.5875, 4.5723, 0.1273]], "atoms_A": [["W", 3.157, 16.709, 15.725]]}}, "run_times": ["r²SCAN relaxation of the bulk, in our DFT code (1 atoms): 6 s on 16 vCPUs (AMD EPYC).", "search for the boundary's low forms, on the learned potentials NEP89, PET-MAD-XS and PET-MAD, 3 runs: 2,025 to 2,115 s each on 32 vCPUs (AMD EPYC).", "r²SCAN relaxation of a form of the boundary, in our DFT code, 5 runs (238 to 250 atoms): 16 to 22 s each on one H100.", "r²SCAN single points of the grains' perfect crystals, in our DFT code, 2 runs (1 atoms): 7 to 15 s each on one H100.", "r²SCAN single point of the bicrystal, in our DFT code, 2 runs (244 to 245 atoms): 95 to 99 s each on one H100.", "PBEsol relaxation of the bulk, in our DFT code (1 atoms): 9 s on one H200.", "PBEsol single point of the bicrystal, in our DFT code (244 atoms): 59 s on one H100.", "PBEsol single points of the grains' perfect crystals, in our DFT code (1 atoms): 10 s on one H100.", "RPBE relaxation of the bulk, in our DFT code (1 atoms): 7 s on one H200.", "RPBE single point of the bicrystal, in our DFT code (244 atoms): 66 s on one H100.", "RPBE single points of the grains' perfect crystals, in our DFT code (1 atoms): 15 s on one H100.", "r²SCAN transmission in our DFT code, 2 runs (358 to 359 atoms): 234 to 238 s each on one H100.", "PBEsol transmission in our DFT code (358 atoms): 238 s on one H100.", "LAK transmission in our DFT code (358 atoms): 685 s on one H100.", "PBEsol+SOC transmission in our DFT code (358 atoms): 2,354 s on one H100."]}